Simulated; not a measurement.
{"formula": "Mg3MoN3", "space_group": "Cmcm", "property": "infrared spectrum", "method": {"name": "r²SCAN+U (U = 2.7 eV on Mo), from the harmonic vibrations at Γ and the Born charges, with those charges from Berry phases, and with the electronic permittivity in PBEsol+U (U = 4.38 eV on Mo)", "program": "dft", "known_error": "In our tests of r²SCAN on 200 measured infrared and Raman lines of 41 crystals, half of the frequencies were within 1.6% and nine in ten within 7%, soft ones worst, but no intensity was compared with a measurement; none of those tests was on a magnet or was in r²SCAN+U."}, "notes": ["By symmetry, the optical modes are 7Ag + 7B1g + 2B2g + 5B3g, seen in Raman spectra alone; 4B1u + 6B2u + 6B3u, seen in infrared spectra alone; and 2Au, seen in neither.", "Only a few kinds of bond are examined in naming a mode's motion, so it may also stretch others.", "The lines are at their harmonic, transverse frequencies, and a negative one is imaginary. Stability away from Γ wasn't calculated. Intensities are areas, averaged over directions and for a mole of the formula as it's written. A relative one has the largest as 100, and is null where symmetry forbids the line. Brackets give the direction of the field that is absorbed. Only the main shares of the kinetic energy are given.", "The remaining notes are on the crystal's structure and ground state.", "r²SCAN can choose the wrong magnetic order, or give one to a crystal that really has none."], "caution": "Some of these results are doubtful; see the notes after them.", "structure": {"cell": {"a": 8.281, "b": 9.067, "c": 4.449}, "sites": [["Mg", "4c", 0, 0.1077, 0.25], ["Mg", "8g", 0.24, 0.3799, 0.25], ["Mo", "4c", 0, 0.6603, 0.25], ["N", "4c", 0, 0.8719, 0.25], ["N", "8g", 0.2275, 0.6198, 0.25]], "relaxed_in": "r²SCAN", "starting_structure": "a guess, made by putting other elements into a known structure and scaling its cell"}, "values": {"infrared_active_lines": 16, "strongest_line_cm-1": null, "as_calculated_for_the_unstable_structure": {"strongest_line_cm-1": 466, "its_intensity_km_per_mol": 1794, "total_intensity_km_per_mol": 7785, "highest_polar_longitudinal_frequency_cm-1": 823, "lines": [{"frequency_cm-1": -47, "symmetry": "B1g", "relative_intensity": null, "raman_active": true, "kinetic_energy": "Mg 59%, N 26%"}, {"frequency_cm-1": 135, "symmetry": "B3g", "relative_intensity": null, "raman_active": true, "kinetic_energy": "Mo 94%", "motion": "shifts MoN₃ groups"}, {"frequency_cm-1": 155, "symmetry": "Ag", "relative_intensity": null, "raman_active": true, "kinetic_energy": "Mo 78%", "motion": "shifts MoN₃ groups"}, {"frequency_cm-1": 183, "symmetry": "B3u (∥ a)", "relative_intensity": 0, "raman_active": false, "kinetic_energy": "Mg 76%, Mo 17%"}, {"frequency_cm-1": 190, "symmetry": "B1g", "relative_intensity": null, "raman_active": true, "kinetic_energy": "Mo 65%, N 20%", "motion": "shifts MoN₃ groups"}, {"frequency_cm-1": 196, "symmetry": "B1u (∥ c)", "relative_intensity": 25, "raman_active": false, "kinetic_energy": "Mo 52%, Mg 31%, N 17%"}, {"frequency_cm-1": 230, "symmetry": "B2g", "relative_intensity": null, "raman_active": true, "kinetic_energy": "Mg 73%, N 27%"}, {"frequency_cm-1": 237, "symmetry": "B2u (∥ b)", "relative_intensity": 20, "raman_active": false, "kinetic_energy": "Mg 67%, Mo 31%"}, {"frequency_cm-1": 246, "symmetry": "B1g", "relative_intensity": null, "raman_active": true, "kinetic_energy": "Mg 83%", "motion": "stretches Mg–N"}, {"frequency_cm-1": 247, "symmetry": "Ag", "relative_intensity": null, "raman_active": true, "kinetic_energy": "Mg 100%"}, {"frequency_cm-1": 247, "symmetry": "B2u (∥ b)", "relative_intensity": 1, "raman_active": false, "kinetic_energy": "Mg 98%"}, {"frequency_cm-1": 261, "symmetry": "B1g", "relative_intensity": null, "raman_active": true, "kinetic_energy": "Mg 91%"}, {"frequency_cm-1": 265, "symmetry": "B3u (∥ a)", "relative_intensity": 60, "raman_active": false, "kinetic_energy": "Mg 61%, N 35%"}, {"frequency_cm-1": 268, "symmetry": "B3g", "relative_intensity": null, "raman_active": true, "kinetic_energy": "Mg 74%, N 23%"}, {"frequency_cm-1": 280, "symmetry": "B1u (∥ c)", "relative_intensity": 5, "raman_active": false, "kinetic_energy": "Mg 80%, N 18%"}, {"frequency_cm-1": 299, "symmetry": "Au", "relative_intensity": null, "raman_active": false, "kinetic_energy": "Mg 86%"}, {"frequency_cm-1": 301, "symmetry": "Ag", "relative_intensity": null, "raman_active": true, "kinetic_energy": "Mg 82%"}, {"frequency_cm-1": 310, "symmetry": "B2u (∥ b)", "relative_intensity": 23, "raman_active": false, "kinetic_energy": "N 88%", "motion": "bends MoN₃ groups"}, {"frequency_cm-1": 324, "symmetry": "B3u (∥ a)", "relative_intensity": 1, "raman_active": false, "kinetic_energy": "Mg 80%"}, {"frequency_cm-1": 344, "symmetry": "B2u (∥ b)", "relative_intensity": 18, "raman_active": false, "kinetic_energy": "Mg 93%"}, {"frequency_cm-1": 351, "symmetry": "Ag", "relative_intensity": null, "raman_active": true, "kinetic_energy": "Mg 98%"}, {"frequency_cm-1": 365, "symmetry": "B3g", "relative_intensity": null, "raman_active": true, "kinetic_energy": "Mg 91%"}, {"frequency_cm-1": 368, "symmetry": "B3u (∥ a)", "relative_intensity": 0, "raman_active": false, "kinetic_energy": "N 64%, Mg 31%", "motion": "stretches Mg–N"}, {"frequency_cm-1": 391, "symmetry": "B1g", "relative_intensity": null, "raman_active": true, "kinetic_energy": "N 54%, Mg 44%", "motion": "stretches Mg–N"}, {"frequency_cm-1": 402, "symmetry": "Ag", "relative_intensity": null, "raman_active": true, "kinetic_energy": "N 92%", "motion": "bends MoN₃ groups"}, {"frequency_cm-1": 411, "symmetry": "B1u (∥ c)", "relative_intensity": 43, "raman_active": false, "kinetic_energy": "N 64%, Mg 36%", "motion": "stretches Mg–N"}, {"frequency_cm-1": 426, "symmetry": "B2g", "relative_intensity": null, "raman_active": true, "kinetic_energy": "N 73%, Mg 27%", "motion": "turns MoN₃ groups"}, {"frequency_cm-1": 434, "symmetry": "B3g", "relative_intensity": null, "raman_active": true, "kinetic_energy": "N 74%, Mg 26%", "motion": "turns MoN₃ groups"}, {"frequency_cm-1": 447, "symmetry": "B1u (∥ c)", "relative_intensity": 0, "raman_active": false, "kinetic_energy": "N 82%, Mg 18%", "motion": "turns MoN₃ groups"}, {"frequency_cm-1": 458, "symmetry": "Au", "relative_intensity": null, "raman_active": false, "kinetic_energy": "N 86%", "motion": "turns MoN₃ groups"}, {"frequency_cm-1": 466, "symmetry": "B3u (∥ a)", "relative_intensity": 100, "raman_active": false, "kinetic_energy": "N 81%", "motion": "stretches Mg–N"}, {"frequency_cm-1": 497, "symmetry": "B3g", "relative_intensity": null, "raman_active": true, "kinetic_energy": "N 96%", "motion": "bends MoN₃ groups"}, {"frequency_cm-1": 519, "symmetry": "B1g", "relative_intensity": null, "raman_active": true, "kinetic_energy": "N 94%", "motion": "bends MoN₃ groups"}, {"frequency_cm-1": 629, "symmetry": "B1g", "relative_intensity": null, "raman_active": true, "kinetic_energy": "N 82%, Mo 15%", "motion": "stretches Mo–N antisymmetrically"}, {"frequency_cm-1": 634, "symmetry": "B2u (∥ b)", "relative_intensity": 84, "raman_active": false, "kinetic_energy": "N 86%", "motion": "stretches Mo–N antisymmetrically"}, {"frequency_cm-1": 677, "symmetry": "Ag", "relative_intensity": null, "raman_active": true, "kinetic_energy": "N 86%", "motion": "stretches Mo–N antisymmetrically"}, {"frequency_cm-1": 738, "symmetry": "B3u (∥ a)", "relative_intensity": 54, "raman_active": false, "kinetic_energy": "N 87%", "motion": "stretches Mo–N antisymmetrically"}, {"frequency_cm-1": 810, "symmetry": "B2u (∥ b)", "relative_intensity": 1, "raman_active": false, "kinetic_energy": "N 98%", "motion": "stretches Mo–N symmetrically"}, {"frequency_cm-1": 825, "symmetry": "Ag", "relative_intensity": null, "raman_active": true, "kinetic_energy": "N 100%", "motion": "stretches Mo–N symmetrically"}]}}, "ground_state": {"method": "r²SCAN", "program": "dft", "energy_above_hull_meV_per_atom": 217, "magnetic_order": "antiferromagnetic"}, "notes_on_the_results": {"notes": ["In r²SCAN the gap is under 0.3 eV, so the crystal was relaxed again in r²SCAN+U, with a U of 2.7 eV on Mo. These results are for that crystal, and the structure that is given is the one from which it began. The new cell is 4.1% larger, and its gap on the k-mesh is 0.90 eV. HSE06 gave no electronic permittivity. The response to a field didn't converge with the k-points of our usual mesh, and no finer one was run. So PBEsol stood in for HSE06, with a U of 4.38 eV on Mo. In our tests PBEsol+U's value was 8 to 34% above HSE06's in seven magnets, and 81% in one with a narrow gap, so it doesn't compare well with another crystal's in HSE06.", "The second strongest line, at 634 cm⁻¹, is 84% as strong as the strongest, so a small error could make them change places. No line or strength counts as a value, since the structure is unstable.", "The Born charges, as means over directions and each element's atoms, are 2.37 for Mg, 0.51 for Mo and −2.54 for N. A line's dipole needn't follow from the mean Born charges, since their principal values run from 1.41 to 2.93 for Mg, from −5.06 to 4.42 for Mo and from −4.18 to −0.76 for N.", "An imaginary frequency means that in r²SCAN+U the crystal would distort along that vibration. Moving the atoms along the vibration at 47i cm⁻¹ would lower the space group to P2_1/m.", "In r²SCAN+U the crystal relaxed again to a b axis 7% longer than the given structure's. So the given structure's own values may differ.", "The remaining notes are on the crystal's structure and ground state.", "Calculated moments can open a gap as narrow as this crystal's in one that is really a metal, as r²SCAN's do in TaSe₂, though a real gap may also be wider."]}, "run_times": {"this_property": ["r²SCAN+U single point, 4 runs (14 atoms, spin-polarised): from 12 s (32 k-points, light settings) to 20 s (54 k-points) on 4 vCPUs (AMD EPYC), summing to 63 s.", "r²SCAN+U single point, 2 runs (14 atoms, spin-polarised): 16 s (224 k-points) and 20 s (256 k-points) on 16 vCPUs (AMD EPYC).", "r²SCAN+U search for the lowest filling of the orbitals, 2 runs (14 atoms, 16 k-points, spin-polarised, light settings): 14 to 16 s each on 4 vCPUs (AMD EPYC).", "r²SCAN+U relaxation, 2 runs (14 atoms, 120 k-points, spin-polarised): 15 s (2 steps) and 27 s (8 steps) on 16 vCPUs (AMD EPYC).", "r²SCAN+U single point with band energies, 2 runs (14 atoms, 224 k-points, spin-polarised): 15 s (bands at 22 k-points) and 27 s (bands at 152 k-points) on 16 vCPUs (AMD EPYC).", "r²SCAN+U finite-difference Γ-point phonons with their ground state (14 atoms, 128 k-points, spin-polarised): 13 min on 16 vCPUs (AMD EPYC).", "r²SCAN+U single point with Berry-phase polarisation, 18 runs (14 atoms, 324 k-points, spin-polarised): 52 s to 2.8 min each on 16 vCPUs (AMD EPYC), summing to 27 min.", "HSE06 single point (14 atoms, 54 k-points, spin-polarised): 1.9 min on 16 vCPUs (AMD EPYC).", "HSE06 DFPT permittivity and Born charges with their ground state (14 atoms, 54 k-points, 1,024-point non-uniform k-mesh for the field's response in a reduced basis, 4×4×4 k-mesh for the exact exchange in that response, spin-polarised): 2.7 h on 32 vCPUs (Intel Xeon).", "PBEsol+U single point, 2 runs (14 atoms, 54 k-points, spin-polarised): 13 s each on 4 vCPUs (AMD EPYC).", "PBEsol+U search for the lowest filling of the orbitals, 2 runs (14 atoms, 16 k-points, spin-polarised, light settings): 8 to 23 s each on 4 vCPUs (AMD EPYC).", "PBEsol+U single point, 3 runs (14 atoms, spin-polarised): from 6 s (32 k-points, light settings) to 34 s (224 k-points) on 4 vCPUs (AMD EPYC), summing to 50 s.", "PBEsol+U single point with band energies (14 atoms, 224 k-points, bands at 152 k-points, spin-polarised): 25 s on 16 vCPUs (AMD EPYC).", "PBEsol+U single point with band energies, 2 runs (14 atoms, 224 k-points, spin-polarised): 28 s (bands at 11 k-points) and 31 s (bands at 28 k-points) on 4 vCPUs (AMD EPYC).", "PBEsol+U DFPT permittivity and Born charges with their ground state (14 atoms, 128 k-points, 686-point k-mesh for the density and further k-points of its own for the field's response, spin-polarised): 1.8 min on 32 vCPUs (AMD EPYC).", "Together these used 101 vCPU-hours."]}}